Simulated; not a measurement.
{"series": "Responses to fields and strains: GaN with 9 X on cation sites and 3 anion vacancies, in a cell of 48 formula units, stress-free", "what_changes": "the element X", "about": "These values are gathered from the members' own records, and the series may have further members that aren't given here. A pair of members is compared in the methods that have both. The methods disagree on it if two put it in opposite orders, each by more than any stated margin, and it's otherwise too close to tell if one is within that margin. Signs are counted likewise. A percentage is null where the mean size is within the margin. Agreement between methods doesn't show that they're right.", "quantities": [{"quantity": "the wurtzite phase's static permittivity along c", "methods_and_checks": ["DFT, for one domain at 0 K, from structures that the learned potential PET-MAD proposed. Each functional has its own relaxations. Against measurements, the static permittivity of stress-free cells in r²SCAN+rVV10 had errors of +0 to +1% (2 values) in GaN."], "members": [{"member": "Mg", "r²SCAN+rVV10": 10.68, "r²SCAN": 10.64, "PBEsol": 11.67, "LDA": 11.16, "HSE06": 10.02}, {"member": "Ca", "note": "Its own record lists a doubt. In PBEsol and LDA the wurtzite phase's gap is under 0.6 eV, where a functional's error in the gap can weigh heavily on the responses.", "r²SCAN+rVV10": 12.45, "r²SCAN": 12.41, "PBEsol": 13.5, "LDA": 13.09, "HSE06": 11.66}, {"member": "Zn", "note": "Its own record lists a doubt. In PBEsol and LDA the wurtzite phase's gap is under 0.6 eV, where a functional's error in the gap can weigh heavily on the responses.", "r²SCAN+rVV10": 10.95, "r²SCAN": 10.96, "PBEsol": 11.72, "LDA": 11.23, "HSE06": 10.38}, {"member": "Be", "r²SCAN+rVV10": 10.37, "r²SCAN": 10.43, "PBEsol": 10.96, "LDA": 10.57, "HSE06": 10.11}], "agreement": {"margin": 0.05, "all methods": {"on_each_member's_sign": {"agree": 4, "disagree": 0}, "on_each_pair's_order": {"agree": 4, "disagree": 1, "too_close_to_tell": 1}}, "r²SCAN against r²SCAN+rVV10": {"on_each_member's_sign": {"agree": 4, "disagree": 0}, "on_each_pair's_order": {"agree": 6, "disagree": 0}, "mean_difference": -0.0025, "mean_absolute_difference_as_percent_of_the_mean_size": 0.3, "mean_absolute_difference_in_changes_between_members_as_percent_of_their_mean_size": 5.4}, "PBEsol against r²SCAN+rVV10": {"on_each_member's_sign": {"agree": 4, "disagree": 0}, "on_each_pair's_order": {"agree": 5, "disagree": 0, "too_close_to_tell": 1}, "mean_difference": 0.85, "mean_absolute_difference_as_percent_of_the_mean_size": 7.6, "mean_absolute_difference_in_changes_between_members_as_percent_of_their_mean_size": 24.6}, "LDA against r²SCAN+rVV10": {"on_each_member's_sign": {"agree": 4, "disagree": 0}, "on_each_pair's_order": {"agree": 6, "disagree": 0}, "mean_difference": 0.4, "mean_absolute_difference_as_percent_of_the_mean_size": 3.6, "mean_absolute_difference_in_changes_between_members_as_percent_of_their_mean_size": 23.3}, "HSE06 against r²SCAN+rVV10": {"on_each_member's_sign": {"agree": 4, "disagree": 0}, "on_each_pair's_order": {"agree": 5, "disagree": 1}, "mean_difference": -0.57, "mean_absolute_difference_as_percent_of_the_mean_size": 5.1, "mean_absolute_difference_in_changes_between_members_as_percent_of_their_mean_size": 25.8}}}, {"quantity": "the wurtzite phase's e33, in C/m²", "methods_and_checks": ["DFT, for one domain at 0 K, from structures that the learned potential PET-MAD proposed. Each functional has its own relaxations. This quantity wasn't checked against measurements in GaN."], "members": [{"member": "Mg", "r²SCAN+rVV10": 0.94, "r²SCAN": 0.89, "PBEsol": 0.92, "LDA": 0.97, "HSE06": 0.9}, {"member": "Ca", "note": "Its own record lists a doubt. In PBEsol and LDA the wurtzite phase's gap is under 0.6 eV, where a functional's error in the gap can weigh heavily on the responses.", "r²SCAN+rVV10": 1.13, "r²SCAN": 1.06, "PBEsol": 1.09, "LDA": 1.16, "HSE06": 1.08}, {"member": "Zn", "note": "Its own record lists a doubt. In PBEsol and LDA the wurtzite phase's gap is under 0.6 eV, where a functional's error in the gap can weigh heavily on the responses.", "r²SCAN+rVV10": 0.85, "r²SCAN": 0.79, "PBEsol": 0.8, "LDA": 0.85, "HSE06": 0.82}, {"member": "Be", "r²SCAN+rVV10": 0.76, "r²SCAN": 0.71, "PBEsol": 0.73, "LDA": 0.78, "HSE06": 0.76}], "agreement": {"margin": 0.015, "all methods": {"on_each_member's_sign": {"agree": 4, "disagree": 0}, "on_each_pair's_order": {"agree": 6, "disagree": 0}}, "r²SCAN against r²SCAN+rVV10": {"on_each_member's_sign": {"agree": 4, "disagree": 0}, "on_each_pair's_order": {"agree": 6, "disagree": 0}, "mean_difference": -0.0575, "mean_absolute_difference_as_percent_of_the_mean_size": 6.2, "mean_absolute_difference_in_changes_between_members_as_percent_of_their_mean_size": 5.8}, "PBEsol against r²SCAN+rVV10": {"on_each_member's_sign": {"agree": 4, "disagree": 0}, "on_each_pair's_order": {"agree": 6, "disagree": 0}, "mean_difference": -0.035, "mean_absolute_difference_as_percent_of_the_mean_size": 3.8, "mean_absolute_difference_in_changes_between_members_as_percent_of_their_mean_size": 8.3}, "LDA against r²SCAN+rVV10": {"on_each_member's_sign": {"agree": 4, "disagree": 0}, "on_each_pair's_order": {"agree": 6, "disagree": 0}, "mean_difference": 0.02, "mean_absolute_difference_as_percent_of_the_mean_size": 2.2, "mean_absolute_difference_in_changes_between_members_as_percent_of_their_mean_size": 8.3}, "HSE06 against r²SCAN+rVV10": {"on_each_member's_sign": {"agree": 4, "disagree": 0}, "on_each_pair's_order": {"agree": 6, "disagree": 0}, "mean_difference": -0.03, "mean_absolute_difference_as_percent_of_the_mean_size": 3.3, "mean_absolute_difference_in_changes_between_members_as_percent_of_their_mean_size": 13.3}}}, {"quantity": "the wurtzite phase's d33 with its plane clamped, in pm/V", "methods_and_checks": ["DFT, for one domain at 0 K, from structures that the learned potential PET-MAD proposed. Each functional has its own relaxations. This quantity wasn't checked against measurements in GaN."], "members": [{"member": "Mg", "r²SCAN+rVV10": 3.19, "r²SCAN": 3.01, "PBEsol": 3.29, "LDA": 3.25, "HSE06": 3.03}, {"member": "Ca", "note": "Its own record lists a doubt. In PBEsol and LDA the wurtzite phase's gap is under 0.6 eV, where a functional's error in the gap can weigh heavily on the responses.", "r²SCAN+rVV10": 4.72, "r²SCAN": 4.45, "PBEsol": 4.85, "LDA": 4.82, "HSE06": 4.51}, {"member": "Zn", "note": "Its own record lists a doubt. In PBEsol and LDA the wurtzite phase's gap is under 0.6 eV, where a functional's error in the gap can weigh heavily on the responses.", "r²SCAN+rVV10": 2.69, "r²SCAN": 2.53, "PBEsol": 2.68, "LDA": 2.64, "HSE06": 2.63}, {"member": "Be", "r²SCAN+rVV10": 2.17, "r²SCAN": 2.06, "PBEsol": 2.2, "LDA": 2.21, "HSE06": 2.17}], "agreement": {"margin": 0.05, "all methods": {"on_each_member's_sign": {"agree": 4, "disagree": 0}, "on_each_pair's_order": {"agree": 6, "disagree": 0}}, "r²SCAN against r²SCAN+rVV10": {"on_each_member's_sign": {"agree": 4, "disagree": 0}, "on_each_pair's_order": {"agree": 6, "disagree": 0}, "mean_difference": -0.18, "mean_absolute_difference_as_percent_of_the_mean_size": 5.6, "mean_absolute_difference_in_changes_between_members_as_percent_of_their_mean_size": 6.1}, "PBEsol against r²SCAN+rVV10": {"on_each_member's_sign": {"agree": 4, "disagree": 0}, "on_each_pair's_order": {"agree": 6, "disagree": 0}, "mean_difference": 0.0625, "mean_absolute_difference_as_percent_of_the_mean_size": 2.1, "mean_absolute_difference_in_changes_between_members_as_percent_of_their_mean_size": 6.0}, "LDA against r²SCAN+rVV10": {"on_each_member's_sign": {"agree": 4, "disagree": 0}, "on_each_pair's_order": {"agree": 6, "disagree": 0}, "mean_difference": 0.0375, "mean_absolute_difference_as_percent_of_the_mean_size": 2.0, "mean_absolute_difference_in_changes_between_members_as_percent_of_their_mean_size": 5.8}, "HSE06 against r²SCAN+rVV10": {"on_each_member's_sign": {"agree": 4, "disagree": 0}, "on_each_pair's_order": {"agree": 6, "disagree": 0}, "mean_difference": -0.108, "mean_absolute_difference_as_percent_of_the_mean_size": 3.4, "mean_absolute_difference_in_changes_between_members_as_percent_of_their_mean_size": 9.0}}}, {"quantity": "the wurtzite phase's thickness coupling kt², in %", "methods_and_checks": ["DFT, for one domain at 0 K, from structures that the learned potential PET-MAD proposed. Each functional has its own relaxations. This quantity wasn't checked against measurements in GaN."], "members": [{"member": "Mg", "r²SCAN+rVV10": 3.1, "r²SCAN": 2.8, "PBEsol": 2.8, "LDA": 3.1, "HSE06": 3.0}, {"member": "Ca", "note": "Its own record lists a doubt. In PBEsol and LDA the wurtzite phase's gap is under 0.6 eV, where a functional's error in the gap can weigh heavily on the responses.", "r²SCAN+rVV10": 4.6, "r²SCAN": 4.1, "PBEsol": 4.3, "LDA": 4.6, "HSE06": 4.5}, {"member": "Zn", "note": "Its own record lists a doubt. In PBEsol and LDA the wurtzite phase's gap is under 0.6 eV, where a functional's error in the gap can weigh heavily on the responses.", "r²SCAN+rVV10": 2.3, "r²SCAN": 2.0, "PBEsol": 2.0, "LDA": 2.2, "HSE06": 2.3}, {"member": "Be", "r²SCAN+rVV10": 1.8, "r²SCAN": 1.6, "PBEsol": 1.6, "LDA": 1.8, "HSE06": 1.8}], "agreement": {"margin": 0.15, "all methods": {"on_each_member's_sign": {"agree": 4, "disagree": 0}, "on_each_pair's_order": {"agree": 6, "disagree": 0}}, "r²SCAN against r²SCAN+rVV10": {"on_each_member's_sign": {"agree": 4, "disagree": 0}, "on_each_pair's_order": {"agree": 6, "disagree": 0}, "mean_difference": -0.325, "mean_absolute_difference_as_percent_of_the_mean_size": 11.0, "mean_absolute_difference_in_changes_between_members_as_percent_of_their_mean_size": 9.8}, "PBEsol against r²SCAN+rVV10": {"on_each_member's_sign": {"agree": 4, "disagree": 0}, "on_each_pair's_order": {"agree": 6, "disagree": 0}, "mean_difference": -0.275, "mean_absolute_difference_as_percent_of_the_mean_size": 9.3, "mean_absolute_difference_in_changes_between_members_as_percent_of_their_mean_size": 3.3}, "LDA against r²SCAN+rVV10": {"on_each_member's_sign": {"agree": 4, "disagree": 0}, "on_each_pair's_order": {"agree": 6, "disagree": 0}, "mean_difference": -0.025, "mean_absolute_difference_as_percent_of_the_mean_size": 0.8, "mean_absolute_difference_in_changes_between_members_as_percent_of_their_mean_size": 3.3}, "HSE06 against r²SCAN+rVV10": {"on_each_member's_sign": {"agree": 4, "disagree": 0}, "on_each_pair's_order": {"agree": 6, "disagree": 0}, "mean_difference": -0.05, "mean_absolute_difference_as_percent_of_the_mean_size": 1.7, "mean_absolute_difference_in_changes_between_members_as_percent_of_their_mean_size": 4.3}}}, {"quantity": "the wurtzite phase's C33, in GPa", "methods_and_checks": ["DFT, for one domain at 0 K, from structures that the learned potential PET-MAD proposed. Each functional has its own relaxations. Against measurements, the stiffness of stress-free cells in r²SCAN+rVV10 had errors of −2 to +5% (5 values) in GaN."], "members": [{"member": "Mg", "r²SCAN+rVV10": 296.0, "r²SCAN": 294.0, "PBEsol": 279.0, "LDA": 298.0, "HSE06": 297.0}, {"member": "Ca", "note": "Its own record lists a doubt. In PBEsol and LDA the wurtzite phase's gap is under 0.6 eV, where a functional's error in the gap can weigh heavily on the responses.", "r²SCAN+rVV10": 239.0, "r²SCAN": 238.0, "PBEsol": 225.0, "LDA": 240.0, "HSE06": 240.0}, {"member": "Zn", "note": "Its own record lists a doubt. In PBEsol and LDA the wurtzite phase's gap is under 0.6 eV, where a functional's error in the gap can weigh heavily on the responses.", "r²SCAN+rVV10": 315.0, "r²SCAN": 312.0, "PBEsol": 299.0, "LDA": 321.0, "HSE06": 314.0}, {"member": "Be", "r²SCAN+rVV10": 350.0, "r²SCAN": 347.0, "PBEsol": 332.0, "LDA": 354.0, "HSE06": 349.0}], "agreement": {"margin": 1.5, "all methods": {"on_each_member's_sign": {"agree": 4, "disagree": 0}, "on_each_pair's_order": {"agree": 6, "disagree": 0}}, "r²SCAN against r²SCAN+rVV10": {"on_each_member's_sign": {"agree": 4, "disagree": 0}, "on_each_pair's_order": {"agree": 6, "disagree": 0}, "mean_difference": -2.25, "mean_absolute_difference_as_percent_of_the_mean_size": 0.8, "mean_absolute_difference_in_changes_between_members_as_percent_of_their_mean_size": 2.0}, "PBEsol against r²SCAN+rVV10": {"on_each_member's_sign": {"agree": 4, "disagree": 0}, "on_each_pair's_order": {"agree": 6, "disagree": 0}, "mean_difference": -16.2, "mean_absolute_difference_as_percent_of_the_mean_size": 5.4, "mean_absolute_difference_in_changes_between_members_as_percent_of_their_mean_size": 3.7}, "LDA against r²SCAN+rVV10": {"on_each_member's_sign": {"agree": 4, "disagree": 0}, "on_each_pair's_order": {"agree": 6, "disagree": 0}, "mean_difference": 3.25, "mean_absolute_difference_as_percent_of_the_mean_size": 1.1, "mean_absolute_difference_in_changes_between_members_as_percent_of_their_mean_size": 4.8}, "HSE06 against r²SCAN+rVV10": {"on_each_member's_sign": {"agree": 4, "disagree": 0}, "on_each_pair's_order": {"agree": 6, "disagree": 0}, "mean_difference": 0.0, "mean_absolute_difference_as_percent_of_the_mean_size": 0.3, "mean_absolute_difference_in_changes_between_members_as_percent_of_their_mean_size": 2.3}}}]}